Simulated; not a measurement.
{"formula": "CsTlSn2F6", "space_group": "Amm2", "property": "refractive index and optical absorption", "method": {"name": "r²SCAN+rVV10 by independent particles, moved to HSE06's gap, without excitons, local fields, phonons or spin–orbit coupling", "program": "dft", "known_error": "In our tests on 54 crystals with direct gaps over 1.2 eV, it missed the refractive index measured below the gap by 3% on average, while Abbe numbers were about a quarter too high, and absorption near the edge was often only half the measured."}, "notes": ["If p, d or f levels of Tl form a band edge, spin–orbit coupling mixes them, which can brighten a weak or forbidden transition, though not one that parity forbids, and can shrink the spread between polarisations.", "The onsets share the error of HSE06's gap. In our tests on ten halides of Tl or Pb, HSE06 without spin–orbit coupling missed the measured gap by 0.3 eV on average, either way.", "In our tests on five halides of Tl or Pb, HSE06's gap with the coupling was 0.4 to 1.0 eV narrower than the measured one.", "Coordinates of k are in the reciprocal axes of the conventional cell.", "The remaining notes are on the crystal's structure and ground state.", "Without spin–orbit coupling, the gap in r²SCAN+rVV10 of a halide of Tl or Pb is typically about 10% too narrow.", "With spin–orbit coupling a gap in r²SCAN+rVV10 is usually too narrow, so it needn't be nearer the real one than the gap without."], "caution": "Some of these results are doubtful; see the notes after them.", "structure": {"cell": {"a": 4.386, "b": 8.401, "c": 11.006}, "sites": [["Cs", "2a", 0, 0, 0], ["Tl", "2a", 0, 0, 0.4462], ["Sn", "4e", 0.5, 0.2327, 0.7254], ["F", "2b", 0.5, 0, 0.2062], ["F", "2b", 0.5, 0, 0.827], ["F", "4d", 0, 0.2311, 0.2695], ["F", "4e", 0.5, 0.2968, 0.9045]], "relaxed_in": "r²SCAN+rVV10", "starting_structure": "a calculated one, made by putting other elements into a structure from the Materials Project or the Crystallography Open Database and relaxing it with the learned potential PET-OMat"}, "values": {"refractive_index_at_long_wavelengths": 1.82, "electronic_permittivity": 3.29, "refractive_index_at_589_nm": 1.87, "refractive_index_at_589_nm_by_polarisation": {"along a": 1.9, "along b": 1.9, "along c": 1.82}, "birefringence_at_long_wavelengths": 0.069, "birefringence_at_589_nm": 0.086, "abbe_number": 19, "onset_of_direct_absorption_at_1_per_μm_eV": 4.18, "onset_above_band_gap_eV": 0.56, "onset_of_direct_absorption_at_10_per_μm_eV": 4.45, "direct_absorption_at_589_nm_per_μm": 0, "efficiency_of_an_ideal_solar_cell_0.5_μm_thick_by_direct_absorption_percent": 0.0}, "ground_state": {"method": "r²SCAN+rVV10", "program": "dft", "energy_above_hull_meV_per_atom": 30, "magnetic_order": "none"}, "notes_on_the_results": {"notes": ["Every transition is moved up by 0.64 eV, which makes the least direct gap 3.73 eV, as in HSE06. The band gap in HSE06 is 3.61 eV, and without phonons nothing is absorbed between the two.", "The transition across r²SCAN+rVV10's least direct gap, at the zone-boundary point k = (0.5, 0, 1), is forbidden or nearly so: its Kane energy 2|p|²/m is under 0.01 eV. The first transition at that point whose mean Kane energy is 1 eV or more lies 0.71 eV higher.", "Direct absorption that is under 1 per μm, but can still matter in a thick piece, begins at the least direct gap of 3.73 eV.", "Some polarisation reaches 1 per μm at 4.07 eV, and at 4.66 eV all of them do, a spread of 0.59 eV. By axis, it is first reached at 4.07 eV along a, 4.38 eV along b and 4.66 eV along c.", "Up to 11 eV, the mean ε₂, smoothed by 0.1 eV, has peaks of 4.1 at 5.3 eV, 3.0 at 6.9 eV and 2.3 at 9.0 eV.", "Spin–orbit coupling, which is left out, narrows the least direct gap by 0.16 eV, and may move the onsets by as much.", "The remaining notes are on the crystal's structure and ground state.", "The crystal's relaxation moved far from the starting structure.", "The crystal's strongest bonds, judged by their lengths, formed layers before its relaxation, and now form a three-dimensional network."]}, "run_times": {"this_property": ["HSE06 single point with band energies (10 atoms, 54 k-points, bands at 2 k-points): 16 s on 16 vCPUs (AMD EPYC).", "r²SCAN+rVV10 single point with independent-particle optics (10 atoms, 80 k-points, 20-point k-mesh for the optics, 86 bands, k·p interpolation between the k-points): 47 s on 4 vCPUs (Intel Xeon).", "r²SCAN+rVV10 single point with independent-particle optics (10 atoms, 80 k-points, 1 k-point for the optics, 19 empty bands): 37 s on 4 vCPUs (Intel Xeon).", "Together these used 9.9 vCPU-minutes."]}}